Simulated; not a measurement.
{"formula": "La2Rh6Sb", "space_group": "C2/m", "property": "Bader charges", "method": {"name": "r²SCAN, with Bader's analysis of the density", "program": "our DFT code", "known_error": "In our tests on over 100 crystals, our DFT code's and VASP's mean charges of an element differed by 0.01 e in the median, and by about 0.3 e at most, in perchlorates, where our DFT code's match a calculation with all the electrons."}, "notes": ["Sites are numbered by element in the order of the structure's list, and are given only where an element's atoms differ by 0.05 e or more.", "A Bader charge is not an oxidation state: in a salt it's usually smaller, and in an alloy it also counts how the atoms share the space.", "Our own script averages the atoms' charges, and gives any maximum of the density on a bond between two like atoms of a non-metal or metalloid to those atoms.", "Electrons between the atoms, as in an electride, count as an atom's unless the density has a maximum there.", "The values leave out spin–orbit coupling."], "values": {"mean_charges_e": {"La": 1.49, "Rh": -0.52, "Sb": 0.12}, "charges_of_unlike_sites_e": {"Rh1": -0.46, "Rh2": -0.55}, "mean_basin_volumes_Å3": {"La": 20.2, "Rh": 18.3, "Sb": 20.2}}, "structure": {"cell": {"a": 9.719, "b": 5.648, "c": 6.393, "beta": 103.72}, "sites": [["La", "4i", 0.3632, 0, 0.1842], ["Rh", "4i", 0.1114, 0, 0.6626], ["Rh", "8j", 0.1431, 0.259, 0.3263], ["Sb", "2a", 0, 0, 0]], "relaxed_in": "r²SCAN", "starting_structure": "a calculated one from the Alexandria database"}, "ground_state": {"method": "r²SCAN", "program": "our DFT code", "energy_above_hull_meV_per_atom": 37, "magnetic_order": "none"}, "run_times": {"this_property": ["Our DFT code, r²SCAN single point with Bader charges (9 atoms, 540 k-points): 16 s on 16 vCPUs (AMD EPYC)."]}}